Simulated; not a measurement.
{"material": "amorphous SiO₂/largely crystalline HfO₂ with an oxide layer of 75% Zr and 25% Mg", "family": "dipole layers between amorphous silica and largely crystalline hafnia", "design": {"dopant": "Mg", "codopant": "Zr", "share": 75}, "added_cations_1e14_per_cm2": {"Mg": 1.81, "Zr": 5.44}, "method": "Learned potentials made this structure. NEP89 quenched the two films, and PET-MAD relaxed them, and then, with every mass set to 25 u, melted the middle of the stack at 5000 K, held it at 3200 K for 4.5 ps, cooled it to 1400 K in 9 ps and then to 100 K, and relaxed it. r²SCAN at 500 eV (PAW, Γ point, dipole correction) then relaxed it for up to 12 steps, towards 0.12 eV/Å. Atoms tagged 0 stayed where the potentials put them, and those tagged 2 moved as one body. The undoped stacks' and crystalline oxides' values were calculated beforehand in the DFT code, with the same PAW files. A threshold shift is the vacuum step of a blank, which is the same stack with a layer of HfO₂, less this stack's.", "check_against_measurements": "This method missed its check: for six elements, differences between mean shifts were 0.32 V off, where 0.25 was allowed and predicting no change gives 0.44. That supports a large change's direction, and not its size. The other quantities are unchecked. No measured shift was compared for Zr.", "limits": "There is no silicon channel, gate metal or fixed charge, and the layer was put at the interface by hand. The potentials have no explicit long-range electrostatics. PET-MAD's energies favour large dipoles more than r²SCAN's do, so it probably exaggerates differences between layers. The slab's free faces can set its gap. The melt's height is fixed by an assumed volume for each oxide, which the added thickness mostly repeats.", "note": "This is one small glass. Its step scatters from glass to glass by 0.6 to 1.2 V, depending on the layer, so only the mean of many is a prediction. A state's shares are as the DFT code divides it among the atoms, and another division would give other shares.", "zero_of_the_shifts": "The blank only adds HfO₂ to HfO₂, which should shift nothing, yet its vacuum step lies 0.26 ± 0.05 V from that of the stack with no layer, for an unknown cause. So the zero of these shifts is unsure by about that much, and those from the blank were mostly more negative than the measured ones. This layer's mean shift is negative from the blank and positive from the stack with no layer, so the calculation doesn't show which way it moves a threshold.", "threshold_shift_of_all_cells_V": {"mean": -0.092, "standard_error": 0.061, "cells": 128, "mean_from_the_stack_with_no_layer": 0.173}, "r2SCAN": {"vacuum_step_hafnia_less_silica_eV": -2.666, "slab_gap_eV": 2.954, "highest_filled_state_shares": {"Si": 0.04, "O": 0.95, "Hf": 0.0, "Zr": 0.0, "Mg": 0.01}, "lowest_empty_state_shares": {"Si": 0.0, "O": 0.41, "Hf": 0.59, "Zr": 0.0, "Mg": 0.0}, "threshold_shift_V": 0.833, "largest_force_left_eV_per_angstrom": 0.081, "dopants": {"Mg": {"effective_coordination_number": 4.25, "oxygen_bond_angstrom": 2.045, "share_of_its_oxygens_on_Si": 0.4, "share_of_its_oxygens_on_Hf": 0.7}, "Zr": {"effective_coordination_number": 4.64, "oxygen_bond_angstrom": 2.048, "share_of_its_oxygens_on_Si": 0.47, "share_of_its_oxygens_on_Hf": 0.57}}, "Si_O_Si_bridges": 42, "oxygens_on_one_Si": 13, "O_O_bonds": 0}, "structure_from_the_learned_potentials": {"cell_angstrom": [10.5, 10.5, 29.0], "elements": "Si O O O O Si O Si O O O O O O O O Si O O O O Si Si O Si Si Si Si O O O O O O O O O Si O O O Si Si O O O Si O Si Si Si Si O O Si O O O O O O O Si Si O O Si Si O Si O O Hf O O O Hf O O Hf O Hf Hf Hf O O O Hf Hf Hf O O O O O O O O O O O Hf O Hf Hf O O O Hf Hf O Hf O Hf O O O O O Hf Hf O O O O O Hf O O O O Hf Hf O Hf O O O O O O O Hf Hf O Zr O O O Zr O O O Mg Zr O Mg Zr Zr O O Zr O O O O", "tags": "1111100110011010000000000111011101111111110010011001101101101011000000012121111111212112121212121221222211211111112122222122211122122111222212221111111111111111111111", "positions_angstrom": [[1.665, 9.859, 11.448], [6.622, 4.364, 11.79], [0.772, 1.736, 13.887], [2.099, 8.312, 11.188], [4.236, 10.426, 10.547], [8.188, 0.898, 6.83], [1.486, 5.811, 5.181], [4.491, 10.373, 12.18], [10.104, 4.258, 14.554], [5.612, 6.841, 7.178], [10.018, 4.666, 8.44], [8.454, 3.634, 10.074], [8.315, 8.112, 12.772], [2.063, 1.444, 7.801], [8.876, 8.805, 10.327], [3.98, 1.221, 5.852], [5.26, 0.381, 6.423], [0.76, 6.857, 7.496], [5.217, 0.581, 8.024], [10.128, 4.132, 5.934], [8.543, 2.496, 7.157], [6.962, 6.324, 7.976], [1.515, 7.2, 6.09], [6.756, 0.891, 6.018], [4.861, 9.972, 9.132], [1.5, 6.788, 11.203], [9.102, 2.146, 10.393], [3.045, 9.083, 14.452], [9.312, 0.175, 5.856], [5.945, 6.58, 13.221], [8.28, 6.207, 10.951], [2.399, 5.927, 12.257], [3.102, 7.544, 6.304], [0.259, 10.193, 12.197], [4.754, 1.381, 12.87], [6.136, 9.951, 12.307], [6.279, 9.351, 9.658], [0.8, 3.24, 14.595], [1.662, 0.03, 9.995], [10.192, 1.59, 9.242], [6.56, 5.413, 9.282], [6.07, 4.974, 13.201], [1.259, 4.335, 5.894], [4.125, 8.691, 8.439], [1.497, 5.935, 9.796], [7.865, 5.227, 7.111], [2.407, 1.551, 6.171], [1.648, 8.32, 14.336], [8.992, 7.578, 11.413], [0.943, 5.465, 8.318], [9.067, 4.085, 7.189], [7.782, 9.149, 9.152], [7.316, 8.956, 15.354], [0.387, 9.993, 7.72], [10.187, 1.091, 12.8], [8.785, 0.83, 13.559], [1.448, 0.438, 5.475], [7.888, 1.245, 10.858], [3.03, 5.928, 14.889], [7.754, 7.709, 8.409], [10.103, 2.282, 11.711], [8.077, 10.421, 8.175], [7.5, 4.871, 10.51], [3.046, 5.135, 13.503], [0.643, 8.482, 5.538], [5.111, 9.277, 6.099], [0.287, 9.986, 6.097], [4.492, 8.036, 6.982], [2.027, 2.975, 5.437], [0.948, 0.635, 8.721], [1.867, 4.512, 7.398], [2.146, 3.729, 13.692], [8.372, 9.719, 22.28], [4.03, 8.198, 18.385], [4.491, 9.712, 23.767], [4.451, 0.57, 17.678], [0.238, 2.304, 17.523], [8.387, 2.878, 20.102], [9.725, 0.914, 18.72], [9.369, 7.851, 19.542], [3.451, 2.703, 20.161], [5.464, 8.075, 19.745], [0.537, 0.957, 23.377], [0.929, 0.481, 19.858], [7.257, 0.97, 21.997], [5.724, 6.699, 16.372], [4.273, 2.513, 15.552], [5.789, 0.965, 23.391], [7.567, 7.442, 16.795], [3.129, 6.203, 22.286], [2.962, 10.135, 20.072], [1.682, 9.705, 23.805], [0.578, 9.066, 19.716], [4.492, 6.206, 23.768], [5.791, 5.386, 19.45], [1.684, 6.202, 23.805], [1.638, 0.654, 17.941], [6.937, 6.218, 23.819], [1.687, 2.704, 23.804], [3.234, 6.318, 20.236], [4.542, 4.462, 21.803], [0.54, 7.955, 23.382], [4.538, 0.96, 21.805], [0.539, 4.455, 23.381], [3.991, 4.622, 19.586], [0.855, 2.801, 19.522], [4.494, 2.714, 23.76], [9.264, 2.181, 16.113], [8.435, 0.388, 15.584], [7.806, 0.856, 19.343], [9.687, 4.033, 17.932], [4.51, 1.014, 19.676], [6.998, 3.398, 17.054], [10.319, 4.542, 19.778], [9.784, 0.969, 21.794], [1.762, 7.999, 17.2], [9.789, 7.964, 21.798], [4.542, 7.954, 21.808], [9.742, 9.718, 23.752], [5.788, 4.465, 23.393], [8.375, 6.218, 22.286], [8.554, 5.875, 20.098], [7.26, 7.966, 22.0], [6.937, 2.716, 23.813], [6.934, 9.716, 23.81], [6.061, 2.264, 19.149], [7.328, 4.274, 18.891], [7.143, 7.847, 18.795], [2.011, 0.955, 21.989], [9.743, 6.213, 23.759], [1.455, 2.905, 16.03], [8.373, 2.719, 22.282], [3.128, 9.706, 22.288], [8.48, 9.656, 20.228], [2.982, 9.762, 17.244], [7.381, 0.49, 17.439], [9.786, 4.467, 21.797], [2.015, 7.954, 21.996], [7.259, 4.472, 22.002], [2.011, 4.454, 21.991], [0.494, 6.356, 19.495], [9.745, 2.715, 23.754], [5.79, 7.962, 23.395], [3.127, 2.706, 22.283], [3.899, 8.572, 15.763], [5.834, 1.831, 16.612], [2.73, 0.125, 12.442], [3.4, 5.051, 17.794], [9.434, 8.097, 17.596], [8.469, 4.442, 15.811], [2.819, 0.089, 15.191], [4.502, 4.449, 13.258], [6.658, 1.195, 14.956], [7.013, 1.202, 12.606], [6.551, 8.421, 13.55], [10.5, 7.064, 11.71], [1.975, 7.611, 19.304], [3.828, 6.608, 16.592], [0.16, 7.97, 15.804], [10.098, 9.777, 15.609], [7.039, 4.452, 14.402], [3.245, 1.836, 14.123], [7.868, 5.586, 17.458], [4.236, 9.034, 13.308], [9.069, 6.607, 15.516], [5.872, 10.005, 19.909]]}, "structure_after_r2SCAN": {"cell_angstrom": [10.5, 10.5, 29.0], "elements": "Si O O O O Si O Si O O O O O O O O Si O O O O Si Si O Si Si Si Si O O O O O O O O O Si O O O Si Si O O O Si O Si Si Si Si O O Si O O O O O O O Si Si O O Si Si O Si O O Hf O O O Hf O O Hf O Hf Hf Hf O O O Hf Hf Hf O O O O O O O O O O O Hf O Hf Hf O O O Hf Hf O Hf O Hf O O O O O Hf Hf O O O O O Hf O O O O Hf Hf O Hf O O O O O O O Hf Hf O Zr O O O Zr O O O Mg Zr O Mg Zr Zr O O Zr O O O O", "tags": "1111100110011010000000000111011101111111110010011001101101101011000000012121111111212112121212121221222211211111112122222122211122122111222212221111111111111111111111", "positions_angstrom": [[1.659, 9.824, 11.413], [6.602, 4.31, 11.718], [0.771, 1.665, 13.837], [2.104, 8.289, 11.137], [4.225, 10.423, 10.534], [8.188, 0.898, 6.83], [1.486, 5.811, 5.181], [4.492, 10.319, 12.149], [10.058, 4.169, 14.447], [5.612, 6.841, 7.178], [10.018, 4.666, 8.44], [8.441, 3.594, 10.029], [8.286, 8.041, 12.738], [2.063, 1.444, 7.801], [8.878, 8.778, 10.317], [3.98, 1.221, 5.852], [5.26, 0.381, 6.423], [0.76, 6.857, 7.496], [5.217, 0.581, 8.024], [10.128, 4.132, 5.934], [8.543, 2.496, 7.157], [6.962, 6.324, 7.976], [1.515, 7.2, 6.09], [6.756, 0.891, 6.018], [4.861, 9.972, 9.132], [1.499, 6.771, 11.176], [9.099, 2.12, 10.364], [3.016, 9.018, 14.355], [9.312, 0.175, 5.856], [5.892, 6.513, 13.11], [8.317, 6.148, 10.914], [2.408, 5.902, 12.21], [3.102, 7.544, 6.304], [0.246, 10.14, 12.147], [4.741, 1.326, 12.841], [6.132, 9.899, 12.284], [6.279, 9.35, 9.659], [0.777, 3.186, 14.506], [1.677, 0.037, 9.987], [10.194, 1.584, 9.223], [6.55, 5.408, 9.27], [6.032, 4.912, 13.114], [1.259, 4.335, 5.894], [4.125, 8.691, 8.439], [1.5, 5.914, 9.787], [7.865, 5.227, 7.111], [2.407, 1.551, 6.171], [1.623, 8.249, 14.243], [8.994, 7.534, 11.381], [0.943, 5.465, 8.318], [9.067, 4.085, 7.189], [7.783, 9.149, 9.148], [7.312, 8.881, 15.284], [0.387, 9.993, 7.72], [10.182, 1.039, 12.742], [8.788, 0.763, 13.504], [1.448, 0.438, 5.475], [7.907, 1.194, 10.837], [2.985, 5.848, 14.825], [7.754, 7.709, 8.409], [10.104, 2.256, 11.683], [8.077, 10.421, 8.175], [7.502, 4.836, 10.466], [3.026, 5.07, 13.432], [0.643, 8.482, 5.538], [5.111, 9.277, 6.099], [0.287, 9.986, 6.097], [4.492, 8.036, 6.982], [2.027, 2.975, 5.437], [0.948, 0.635, 8.721], [1.867, 4.512, 7.398], [2.114, 3.674, 13.602], [8.325, 9.576, 22.153], [4.028, 8.062, 18.265], [4.444, 9.569, 23.639], [4.429, 0.434, 17.57], [0.212, 2.21, 17.414], [8.347, 2.756, 19.988], [9.702, 0.807, 18.617], [9.326, 7.727, 19.422], [3.417, 2.559, 20.034], [5.444, 7.948, 19.628], [0.49, 0.815, 23.25], [0.899, 0.362, 19.733], [7.21, 0.827, 21.87], [5.719, 6.632, 16.19], [4.224, 2.414, 15.503], [5.741, 0.822, 23.264], [7.554, 7.344, 16.682], [3.082, 6.06, 22.159], [2.933, 10.006, 19.941], [1.635, 9.562, 23.678], [0.539, 8.954, 19.614], [4.444, 6.064, 23.641], [5.744, 5.26, 19.333], [1.636, 6.06, 23.678], [1.608, 0.574, 17.829], [6.889, 6.076, 23.692], [1.639, 2.561, 23.677], [3.168, 6.164, 20.111], [4.494, 4.32, 21.676], [0.492, 7.813, 23.255], [4.49, 0.817, 21.678], [0.491, 4.313, 23.254], [3.947, 4.487, 19.45], [0.828, 2.716, 19.416], [4.447, 2.572, 23.633], [9.251, 2.063, 16.03], [8.42, 0.275, 15.487], [7.79, 0.738, 19.223], [9.628, 3.931, 17.829], [4.493, 0.883, 19.551], [6.969, 3.29, 16.934], [10.272, 4.427, 19.659], [9.737, 0.827, 21.666], [1.746, 7.891, 17.108], [9.741, 7.821, 21.671], [4.494, 7.812, 21.681], [9.694, 9.576, 23.624], [5.741, 4.322, 23.266], [8.327, 6.076, 22.159], [8.5, 5.747, 19.986], [7.212, 7.824, 21.873], [6.89, 2.574, 23.686], [6.887, 9.574, 23.683], [6.032, 2.135, 19.02], [7.29, 4.159, 18.762], [7.12, 7.731, 18.68], [1.963, 0.812, 21.862], [9.696, 6.07, 23.632], [1.423, 2.888, 15.952], [8.325, 2.577, 22.155], [3.08, 9.563, 22.16], [8.44, 9.528, 20.106], [2.941, 9.663, 17.132], [7.36, 0.372, 17.337], [9.739, 4.324, 21.67], [1.968, 7.811, 21.869], [7.212, 4.329, 21.875], [1.964, 4.312, 21.864], [0.45, 6.239, 19.385], [9.698, 2.572, 23.626], [5.743, 7.82, 23.268], [3.08, 2.564, 22.156], [3.864, 8.487, 15.662], [5.802, 1.717, 16.508], [2.716, 0.062, 12.436], [3.403, 4.934, 17.661], [9.43, 7.96, 17.496], [8.432, 4.357, 15.698], [2.793, 0.012, 15.115], [4.472, 4.369, 13.191], [6.634, 1.095, 14.86], [7.012, 1.139, 12.566], [6.516, 8.34, 13.491], [10.508, 7.052, 11.703], [1.93, 7.49, 19.179], [3.834, 6.525, 16.493], [0.148, 7.856, 15.697], [10.087, 9.668, 15.553], [6.992, 4.38, 14.315], [3.208, 1.775, 14.039], [7.813, 5.486, 17.345], [4.218, 8.958, 13.228], [9.043, 6.505, 15.41], [5.838, 9.866, 19.817]]}, "run_times": ["melt and quench of 2 cells with the learned potential PET-MAD, 64 runs (166 atoms): 2,265 to 5,915 s each on 4 vCPUs (AMD EPYC, Intel Xeon).", "r²SCAN relaxation, 128 runs (166 atoms): 116 to 1,186 s each on 16 vCPUs (AMD EPYC, Intel Xeon).", "HSE06 single point, 4 runs (166 atoms): 663 to 795 s each on 16 vCPUs (AMD EPYC, Intel Xeon)."]}